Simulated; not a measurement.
{"formula": "C14H10O6U", "space_group": "C2/m", "property": "electric field gradients and quadrupole couplings", "method": {"name": "r²SCAN+rVV10", "program": "dft", "known_error": "In our tests on 74 crystals, 83 quadrupole couplings of various elements lay typically 10% from the measured ones, and within 25% four times in five, though small ones can be far off."}, "notes": ["The gradients are for atoms at rest. Vzz is the tensor's principal value of largest size. A coupling is the size of eQVzz/h, for the isotope's tabulated quadrupole moment Q (Stone, IAEA, INDC(NDS)-0833, 2021). A site's number counts its element's sites in the structure's order. The gradients are calculated with harder PAW data than usual, which can change the gradients at elements other than U by about a tenth.", "Spin–orbit coupling is left out, which can move the gradients at and beside U. In our tests it moved some heavy elements' by next to nothing, and Bi's in Bi₂Se₃ by over half.", "Our tests had no ²H. Where water or a CH₃, NH₃ or NH₄ group turns, a measured coupling is an average, and can be far smaller.", "The remaining notes are on the crystal's structure and ground state.", "The gap in r²SCAN+rVV10 is typically 20 to 30% too narrow, by our tests.", "With spin–orbit coupling a gap in r²SCAN+rVV10 is usually too narrow, so it needn't be nearer the real one than the gap without."], "caution": "Some of these results are doubtful; see the notes after them.", "structure": {"cell": {"a": 7.046, "b": 17.527, "c": 5.348, "beta": 98.43}, "sites": [["U", "2a", 0, 0, 0], ["H", "4h", 0, 0.431, 0.5], ["H", "8j", 0.1347, 0.2186, 0.8842], ["H", "8j", 0.1372, 0.3608, 0.8844], ["C", "4h", 0, 0.1262, 0.5], ["C", "4h", 0, 0.2105, 0.5], ["C", "4h", 0, 0.3692, 0.5], ["C", "8j", 0.0762, 0.2504, 0.7173], ["C", "8j", 0.0772, 0.3295, 0.7167], ["O", "4i", 0.2492, 0, 0.1166], ["O", "8j", 0.0492, 0.0914, 0.707]], "relaxed_in": "r²SCAN+rVV10", "starting_structure": "a measured one from the Crystallography Open Database"}, "values": {"sites": {"U": {"Vzz_1e21_V_per_m2": 103, "asymmetry": 0.33, "Vzz_axis": "towards a neighbouring O"}, "H1": {"Vzz_1e21_V_per_m2": 2.77, "asymmetry": 0.04, "isotope": "2H", "quadrupole_coupling_size_MHz": 0.192, "highest_NQR_line_MHz": 0.146}, "H2": {"Vzz_1e21_V_per_m2": 2.79, "asymmetry": 0.05, "isotope": "2H", "quadrupole_coupling_size_MHz": 0.193, "highest_NQR_line_MHz": 0.147}, "H3": {"Vzz_1e21_V_per_m2": 2.74, "asymmetry": 0.05, "isotope": "2H", "quadrupole_coupling_size_MHz": 0.189, "highest_NQR_line_MHz": 0.144}, "C1": {"Vzz_1e21_V_per_m2": 4.73, "asymmetry": 0.46}, "C2": {"Vzz_1e21_V_per_m2": 2.63, "asymmetry": 0.71}, "C3": {"Vzz_1e21_V_per_m2": 4.28, "asymmetry": 0.04}, "C4": {"Vzz_1e21_V_per_m2": 3.98, "asymmetry": 0.12}, "C5": {"Vzz_1e21_V_per_m2": 3.72, "asymmetry": 0.06}, "O1": {"Vzz_1e21_V_per_m2": -0.22, "asymmetry": 0.84, "isotope": "17O", "quadrupole_coupling_size_MHz": 0.139, "highest_NQR_line_MHz": 0.038}, "O2": {"Vzz_1e21_V_per_m2": -11.4, "asymmetry": 0.88, "isotope": "17O", "quadrupole_coupling_size_MHz": 7.04, "highest_NQR_line_MHz": 1.9}}}, "ground_state": {"method": "r²SCAN+rVV10", "program": "dft", "energy_above_hull_meV_per_atom": 181, "magnetic_order": "none"}, "notes_on_the_results": {"notes": ["Where the asymmetry is near 1, Vzz's sign and axis say little.", "The remaining notes are on the crystal's structure and ground state.", "Its volume ends 7% smaller and its cell's a ends 8% shorter than in the measured structure from which it began. The calculation leaves out thermal and zero-point expansion."]}, "run_times": {"this_property": ["r²SCAN+rVV10 single point with electric field gradients (31 atoms, 135 k-points, 800 eV cutoff): 49 s on 16 vCPUs (AMD EPYC)."]}}